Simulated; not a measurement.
{"material": "Pt(111) on HfGeO₄(001) (scheelite structure)", "family": "metal films on oxides and halides", "design": {"metal": "Pt(111)", "substrate": "HfGeO4(001)"}, "interface": "Pt(111) on HfGeO₄(001) (scheelite structure)", "metal_structure": "fcc", "model": "A clean film on a clean face, at 0 K. It is strained to a common cell with at least six of its atoms to a layer, and never to a smaller one or a multiple of that, even where the two lattices match, so it usually meets the face at many different sites. The work of adhesion is the work to part them, or twice the metal's surface energy if that is less. The contact angle follows from it by the Young–Dupré equation.", "method": "r²SCAN+rVV10 with PAW at 450 eV, in the DFT code. The learned potential PET-MAD searched for the face's reconstruction and the film's placing, and DFT relaxed the lowest that it found, with the ceramic's lower half held and the film's outer layers rigid. There is no dipole correction. Each material's crystal and surface energy, and an insulator's band edges, were calculated once beforehand, and aren't among this design's timed runs.", "check_against_measurements": {"summary": "The work of adhesion was compared with published wetting, mostly read at second hand (Harding 1970, Ogino 1973, Li 1992, Gladkikh 2015, and others). Nearly all is of liquid drops, whose works were divided by 0.78, the median ratio of the liquids' measured tensions to the calculated surface energies. On 46 pairs, changes were 0.73 J/m² off, against 0.84 for predicting none, but changes of substrate alone were no better than predicting none, and Fe, Co and Ni on silica came out about 1 J/m² too low. So the least change is supported only for a change of metal. A single contact angle, fitted to all pairs, does better, at 0.60. Pairs that reacted in the laboratory were left out, though some are allowed here, such as Ti on MgO. The angle was not scored, and the height and the barrier are unchecked. Three pairs that were found later, on Y₂O₃ and BaTiO₃, were missed by 0.4 to 0.6 J/m², and leave those figures nearly as they are. Only 16 of the listed crystals were compared, so the rest are unchecked, as are films of Sb, Bi and compounds.", "properties": {"work of adhesion": {"bar": "missed, with an error in a change of 0.73 J/m² where at most 0.45 was allowed, and 73% of signs right where 80% were needed", "least_change_taken_as_resolved": "0.8 J/m²"}}, "failed": {"a work of adhesion's change between two substrates": "an error in a change of 0.68 J/m², against a bar of 0.45 and 0.60 for predicting no change"}}, "known_limit": "The work to part is the strained film's, while the metal's surface energy is the unstrained one. The contact angle, the cap on the work of adhesion and any interface energy therefore mix the two, and may be biased where the strain changes the film's area by over 5%, as it does in this cell. The size of that bias wasn't calculated.", "work_of_adhesion_J_per_m2": 1.14, "work_to_part_J_per_m2": 1.14, "work_to_part_before_sides_relax_J_per_m2": 1.96, "work_to_part_by_PET_MAD_J_per_m2": 0.68, "given_back_as_sides_relax_J_per_m2": {"film": 0.05, "ceramic": 0.77}, "contact_angle_degrees": 117, "metal_surface_energy_J_per_m2": 2.1, "ceramic_surface_energy_mean_of_both_faces_J_per_m2": 1.44, "first_layer_above_highest_ceramic_atom_angstrom": 2.02, "first_layer_to_nearest_ceramic_atom": {"Pt–O": {"least_angstrom": 2.09, "mean_angstrom": 2.49, "film_atoms": 10, "film_atoms_near_the_least": 6, "near_means_within_angstrom": 0.35}, "Pt–Hf": {"least_angstrom": 3.16, "mean_angstrom": 3.42, "film_atoms": 10, "film_atoms_near_the_least": 8, "near_means_within_angstrom": 0.35}, "Pt–Ge": {"least_angstrom": 2.58, "mean_angstrom": 3.25, "film_atoms": 10, "film_atoms_near_the_least": 2, "near_means_within_angstrom": 0.35}}, "in_the_top_angstrom_of_a_cell_of_the_bare_face": "2 O, 1 Ge and 1 Hf", "area_angstrom2": 70.4, "film_principal_strains": [0.0474, 0.0078], "angle_as_laid_between_film_shortest_in_plane_bond_and_face_shortest_repeat_degrees": 0.0, "k_mesh": [5, 2, 1], "electron_barrier_with_HSE06_edges_eV": 2.5, "ceramic_HSE06_gap_on_its_mesh_eV": 6.27, "barrier_range_over_the_middle_atoms_eV": 0.25, "barrier_definition": "The bulk's HSE06 conduction edge, lined up on the electrostatic potential at the slab's middle atoms, less the slab's r²SCAN+rVV10 Fermi level. The range is the span of those atoms' line-ups. That span is between single sites of a thin, relaxed slab, and isn't the mean's error. In 173 test designs the innermost atoms alone moved the mean by at most about 0.25 eV.", "bulk_HSE06_and_r2SCAN_edges_seconds_on_16_CPUs": 67, "crystals": ["HfGeO₄ is indexed in I41/a, with a = 4.846 Å, c = 10.479 Å, as DFT relaxed it. It started from the Crystallography Open Database's entry 1001684, which PET-MAD relaxed first."], "structure_relaxed_by_PET_MAD": {"cell_angstrom": [[4.846, 0.0, 0.0], [0.0, 14.537, 0.0], [0.0, 0.0, 29.372]], "elements": ["O", "O", "O", "O", "O", "O", "Hf", "Hf", "Hf", "Ge", "Ge", "Ge", "O", "O", "O", "O", "O", "O", "O", "O", "O", "O", "O", "O", "Ge", "Ge", "Ge", "Hf", "Hf", "Hf", "O", "O", "O", "O", "O", "O", "O", "O", "O", "O", "O", "O", "Hf", "Hf", "Hf", "Ge", "Ge", "Ge", "O", "O", "O", "O", "O", "O", "O", "O", "O", "O", "O", "O", "Hf", "Hf", "Hf", "Ge", "Ge", "Ge", "O", "O", "O", "O", "O", "O", "Pt", "Pt", "Pt", "Pt", "Pt", "Pt", "Pt", "Pt", "Pt", "Pt", "Pt", "Pt", "Pt", "Pt", "Pt", "Pt", "Pt", "Pt", "Pt", "Pt", "Pt", "Pt", "Pt", "Pt", "Pt", "Pt", "Pt", "Pt", "Pt", "Pt", "Pt", "Pt", "Pt", "Pt", "Pt", "Pt", "Pt", "Pt", "Pt", "Pt"], "positions_angstrom": [[1.046, 1.183, 5.5], [1.046, 6.029, 5.5], [1.046, 10.874, 5.5], [3.799, 3.662, 5.5], [3.799, 8.507, 5.5], [3.799, 13.353, 5.5], [2.423, 4.845, 6.467], [2.423, 9.691, 6.467], [2.423, 14.537, 6.467], [0.0, 2.422, 6.219], [0.0, 7.268, 6.219], [0.0, 12.114, 6.219], [1.24, 3.304, 7.172], [1.24, 8.15, 7.172], [1.24, 12.995, 7.172], [3.606, 1.541, 7.172], [3.606, 6.387, 7.172], [3.606, 11.232, 7.172], [3.52, 4.006, 8.188], [3.52, 8.852, 8.188], [3.52, 13.697, 8.188], [1.326, 0.839, 8.188], [1.326, 5.685, 8.188], [1.326, 10.53, 8.188], [4.846, 14.537, 9.004], [4.846, 4.846, 9.004], [4.846, 9.691, 9.004], [2.423, 2.423, 9.004], [2.423, 7.268, 9.004], [2.423, 12.114, 9.004], [4.01, 1.3, 9.866], [4.01, 6.145, 9.866], [4.01, 10.991, 9.866], [0.836, 3.546, 9.866], [0.836, 8.392, 9.866], [0.836, 13.237, 9.866], [1.595, 1.312, 10.803], [1.597, 6.17, 10.852], [1.568, 10.998, 10.776], [3.278, 3.537, 10.776], [3.249, 8.364, 10.853], [3.252, 13.223, 10.804], [4.861, 2.437, 11.606], [4.845, 7.267, 11.665], [4.832, 12.096, 11.606], [2.423, 14.536, 11.637], [2.496, 4.868, 11.629], [2.35, 9.667, 11.63], [3.735, 0.854, 12.488], [3.84, 5.657, 12.467], [3.622, 10.556, 12.492], [1.225, 3.977, 12.492], [1.006, 8.877, 12.467], [1.115, 13.679, 12.489], [1.19, 1.51, 13.455], [1.23, 6.489, 13.667], [1.055, 11.261, 13.4], [3.787, 3.277, 13.399], [3.623, 8.037, 13.672], [3.659, 13.024, 13.458], [4.846, 14.538, 14.207], [4.985, 4.867, 14.165], [4.707, 9.664, 14.167], [2.489, 2.427, 14.234], [2.422, 7.262, 14.873], [2.352, 12.113, 14.231], [1.462, 3.577, 15.106], [1.454, 8.899, 15.084], [1.382, 13.284, 15.14], [3.475, 1.266, 15.14], [3.392, 5.618, 15.094], [3.366, 10.95, 15.101], [5.997, 12.362, 17.199], [3.557, 10.893, 17.193], [5.988, 15.24, 17.295], [3.624, 13.775, 17.304], [6.055, 18.147, 17.197], [3.598, 16.632, 17.221], [6.08, 21.082, 17.102], [3.683, 19.701, 17.119], [5.98, 23.943, 17.094], [3.62, 22.517, 17.108], [2.851, 12.281, 19.454], [5.296, 10.828, 19.301], [2.834, 15.252, 19.482], [5.261, 13.767, 19.485], [2.903, 18.189, 19.357], [5.286, 16.763, 19.429], [2.83, 21.071, 19.434], [5.269, 19.628, 19.362], [2.849, 23.946, 19.406], [5.25, 22.507, 19.406], [4.496, 12.333, 21.605], [2.073, 10.879, 21.605], [4.496, 15.24, 21.605], [2.073, 13.787, 21.605], [4.496, 18.148, 21.605], [2.073, 16.694, 21.605], [4.496, 21.055, 21.605], [2.073, 19.602, 21.605], [4.496, 23.963, 21.605], [2.073, 22.509, 21.605], [6.112, 12.333, 23.872], [3.689, 10.879, 23.872], [6.112, 15.24, 23.872], [3.689, 13.787, 23.872], [6.112, 18.148, 23.872], [3.689, 16.694, 23.872], [6.112, 21.055, 23.872], [3.689, 19.602, 23.872], [6.112, 23.963, 23.872], [3.689, 22.509, 23.872]]}, "structure_relaxed_by_DFT": {"cell_angstrom": [[4.846, 0.0, 0.0], [0.0, 14.537, 0.0], [0.0, 0.0, 29.372]], "elements": ["O", "O", "O", "O", "O", "O", "Hf", "Hf", "Hf", "Ge", "Ge", "Ge", "O", "O", "O", "O", "O", "O", "O", "O", "O", "O", "O", "O", "Ge", "Ge", "Ge", "Hf", "Hf", "Hf", "O", "O", "O", "O", "O", "O", "O", "O", "O", "O", "O", "O", "Hf", "Hf", "Hf", "Ge", "Ge", "Ge", "O", "O", "O", "O", "O", "O", "O", "O", "O", "O", "O", "O", "Hf", "Hf", "Hf", "Ge", "Ge", "Ge", "O", "O", "O", "O", "O", "O", "Pt", "Pt", "Pt", "Pt", "Pt", "Pt", "Pt", "Pt", "Pt", "Pt", "Pt", "Pt", "Pt", "Pt", "Pt", "Pt", "Pt", "Pt", "Pt", "Pt", "Pt", "Pt", "Pt", "Pt", "Pt", "Pt", "Pt", "Pt", "Pt", "Pt", "Pt", "Pt", "Pt", "Pt", "Pt", "Pt", "Pt", "Pt", "Pt", "Pt"], "positions_angstrom": [[1.046, 1.183, 5.5], [1.046, 6.029, 5.5], [1.046, 10.874, 5.5], [3.799, 3.662, 5.5], [3.799, 8.507, 5.5], [3.799, 13.353, 5.5], [2.423, 4.845, 6.467], [2.423, 9.691, 6.467], [2.423, 14.537, 6.467], [0.0, 2.422, 6.219], [0.0, 7.268, 6.219], [0.0, 12.114, 6.219], [1.24, 3.304, 7.172], [1.24, 8.15, 7.172], [1.24, 12.995, 7.172], [3.606, 1.541, 7.172], [3.606, 6.387, 7.172], [3.606, 11.232, 7.172], [3.52, 4.006, 8.188], [3.52, 8.852, 8.188], [3.52, 13.697, 8.188], [1.326, 0.839, 8.188], [1.326, 5.685, 8.188], [1.326, 10.53, 8.188], [4.846, 14.537, 9.004], [4.846, 4.846, 9.004], [4.846, 9.691, 9.004], [2.423, 2.423, 9.004], [2.423, 7.268, 9.004], [2.423, 12.114, 9.004], [4.01, 1.3, 9.866], [4.01, 6.145, 9.866], [4.01, 10.991, 9.866], [0.836, 3.546, 9.866], [0.836, 8.392, 9.866], [0.836, 13.237, 9.866], [1.591, 1.302, 10.79], [1.597, 6.162, 10.833], [1.565, 11.0, 10.759], [3.279, 3.534, 10.757], [3.246, 8.371, 10.833], [3.253, 13.232, 10.791], [4.858, 2.428, 11.624], [4.844, 7.266, 11.691], [4.829, 12.103, 11.626], [2.42, 14.534, 11.652], [2.498, 4.864, 11.626], [2.344, 9.668, 11.626], [3.723, 0.86, 12.489], [3.849, 5.644, 12.442], [3.603, 10.565, 12.485], [1.241, 3.963, 12.486], [0.995, 8.887, 12.444], [1.118, 13.67, 12.491], [1.171, 1.498, 13.431], [1.221, 6.495, 13.613], [1.043, 11.241, 13.375], [3.796, 3.289, 13.372], [3.621, 8.031, 13.614], [3.667, 13.034, 13.434], [4.84, 14.537, 14.27], [4.996, 4.884, 14.172], [4.69, 9.645, 14.174], [2.476, 2.438, 14.174], [2.421, 7.262, 14.873], [2.359, 12.099, 14.177], [1.462, 3.573, 15.067], [1.462, 8.911, 15.027], [1.387, 13.243, 15.099], [3.444, 1.291, 15.095], [3.37, 5.597, 15.024], [3.368, 10.952, 15.062], [6.037, 12.393, 17.16], [3.577, 10.895, 17.138], [5.979, 15.254, 17.219], [3.66, 13.771, 17.218], [6.068, 18.127, 17.144], [3.606, 16.621, 17.173], [6.092, 21.059, 17.047], [3.703, 19.681, 17.051], [6.0, 23.95, 17.041], [3.642, 22.507, 17.045], [2.858, 12.293, 19.38], [5.283, 10.838, 19.257], [2.838, 15.244, 19.392], [5.283, 13.775, 19.412], [2.882, 18.197, 19.308], [5.266, 16.768, 19.368], [2.832, 21.083, 19.346], [5.265, 19.64, 19.29], [2.83, 23.949, 19.33], [5.237, 22.514, 19.318], [4.499, 12.34, 21.505], [2.076, 10.886, 21.505], [4.499, 15.247, 21.505], [2.076, 13.794, 21.505], [4.499, 18.155, 21.505], [2.076, 16.701, 21.505], [4.499, 21.062, 21.505], [2.076, 19.608, 21.505], [4.499, 23.969, 21.505], [2.076, 22.516, 21.505], [6.114, 12.34, 23.771], [3.691, 10.886, 23.771], [6.114, 15.247, 23.771], [3.691, 13.794, 23.771], [6.114, 18.155, 23.771], [3.691, 16.701, 23.771], [6.114, 21.062, 23.771], [3.691, 19.608, 23.771], [6.114, 23.969, 23.771], [3.691, 22.516, 23.771]]}, "run_times": ["search of a film's placings with PET-MAD (112 atoms): 83 s on 16 vCPUs (Intel Xeon).", "r²SCAN+rVV10 relaxation of a slab, 5 runs (40 to 112 atoms): 68 to 304 s each on 16 vCPUs (AMD EPYC, Intel Xeon).", "r²SCAN+rVV10 levels of a slab (112 atoms): 112 s on 16 vCPUs (AMD EPYC)."]}